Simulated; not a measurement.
{"material": "amorphous TaYO₄ on monolayer WSe₂", "family": "amorphous insulators on monolayer channels", "design": {"channel": "WSe2", "host": "Y", "guest": "Ta", "share": 0.5, "nitrogen": 0}, "what": "one periodic stack of amorphous TaYO₄ and monolayer WSe₂, with two interfaces", "formula": "Ta19W12Y19H8O80Se24", "method": "A stack is periodic, with one perfect trigonal prismatic sheet of 12 formula units between the two faces of a film of the insulator. The film was melted and quenched alone by the learned potential PET-MAD, with every mass set to 25 u, and four hydrogens on each face, which extra anions balance (two H₂O in an oxide). Restraints kept it within 21 Å, the anions apart, and each hydrogen on an anion near its face. That potential, with D3's dispersion, laid the sheet on the film and set the stack's height. Then r²SCAN+rVV10 relaxed its atoms for up to about eight steps at Γ, and r²SCAN at one other k-point lined up the sheet and the film's middle by the potentials at their atoms. The insulator's edges are medians over 6 cells of the glass alone, which PET-MAD quenched and r²SCAN relaxed. They are from PBE0 with 1/ε∞ of exact exchange, in one snapshot of PET-MAD's zero-point and 300 K vibrations. The sheet is cut from the 2H crystal, as r²SCAN+rVV10 relaxes that. Its edges are the free sheet's in HSE06, each moved as spin–orbit coupling moves r²SCAN's. The code is our DFT code, but for the crystal, the spin–orbit shifts and the glass's ε∞, which are VASP's.", "check_against_measurements": {"summary": "This method failed its check, against 20 barriers for holes by photoemission on MoS₂ and WS₂ of one or more layers. A change of insulator was 1.31 eV off (root mean square), where 0.5 was allowed and predicting no change gives 1.28. The values were 1.0 eV off, and the worst, one each of TiO₂ and ZnO, 2.5 eV. Three changes of channel on silica were 0.95 eV off, against 0.57. Six conduction edges by internal photoemission were from 0.4 eV too low to 1.4 eV too high. These figures are from before hydrogen was tethered to the anions in the melt. The channel's gap, which the barrier for electrons subtracts, is unchecked, as are the density, the permittivity and the bonds.", "properties": {}}, "caveats": ["The barriers rest on the dipoles of the film's faces, which the potential and the assumed amount of hydrogen set, and the standard errors leave that out. The potential feels no long-range field, and nothing keeps a film unpolarised. So a stack's barriers are for the film's middle, between faces whose own can differ by 2 eV. An insulator that is grown on a sheet may meet it quite differently, and its screening of the sheet's gap isn't included.", "A stack has a gap if r²SCAN gives it over 0.3 eV at its one k-point. The others are averaged in, and the mean is unsound if they are the majority.", "By our own rule, a cell is partly crystallised if its cations' strongest Bragg peak is over half a perfect crystal's. Glassy ones have 0.15 to 0.4 of it, and some lie between.", "The hybrid's gaps of these glasses can miss those of real films by about 2 eV either way. Silica's is 9.9 eV against a measured 8.9 (Afanas'ev and Stesmans, 2000).", "The quick quench leaves defects in some films, such as molecules of water, or silicon with under four anions."], "this_stack": {"electron_barrier_ev": 1.164, "hole_barrier_ev": 3.002, "r2scan_gap_at_one_k_point_ev": 2.277}, "mean_of_all_stacks": {"electron_barrier_ev": 1.547, "hole_barrier_ev": 2.622, "percent_with_a_gap": 100.0}, "partly_crystallised": false, "strongest_bragg_peak_of_the_cations": 0.373, "closest_pair_across_without_hydrogen": {"atoms": "Se–O", "angstrom": 3.08}, "hydrogens_on_no_anion": 0, "oxygens_with_two_or_more_hydrogens": 0, "quench_ps": 14.4, "structure_from_learned_potential": {"lattice_angstrom": [[11.424, 0.0, 0.0], [-5.712, 9.894, 0.0], [0.0, 0.0, 25.064]], "sites_fractional": [["W", 0.1487, 0.6867, 0.0667], ["Se", 0.8168, 0.3556, 0.0005], ["Se", 0.816, 0.3541, 0.1339], ["W", 0.3159, 0.0217, 0.0668], ["Se", 0.9823, 0.6872, 0.0009], ["Se", 0.9837, 0.6886, 0.1336], ["W", 0.1498, 0.1882, 0.0671], ["Se", 0.8166, 0.8537, 0.0003], ["Se", 0.816, 0.8549, 0.1331], ["W", 0.3156, 0.5203, 0.0668], ["Se", 0.984, 0.1887, 0.0004], ["Se", 0.9826, 0.1877, 0.1332], ["W", 0.4832, 0.8544, 0.0657], ["Se", 0.1494, 0.5205, 0.0004], ["Se", 0.1501, 0.5212, 0.1334], ["W", 0.4832, 0.3545, 0.0679], ["Se", 0.1495, 0.0213, 0.0007], ["Se", 0.1497, 0.0217, 0.1332], ["W", 0.6503, 0.6879, 0.0669], ["Se", 0.3175, 0.3541, 0.0008], ["Se", 0.3165, 0.3552, 0.1336], ["W", 0.8172, 0.0215, 0.0663], ["Se", 0.4833, 0.6867, 0.0003], ["Se", 0.4824, 0.6884, 0.1321], ["W", 0.6501, 0.189, 0.0667], ["Se", 0.3153, 0.8542, 0.0003], ["Se", 0.317, 0.8548, 0.1316], ["W", 0.8165, 0.521, 0.0677], ["Se", 0.4826, 0.1883, 0.0011], ["Se", 0.483, 0.1873, 0.1338], ["W", 0.9831, 0.8547, 0.067], ["Se", 0.6501, 0.5203, 0.0018], ["Se", 0.6495, 0.5221, 0.134], ["W", 0.9829, 0.3548, 0.0671], ["Se", 0.6504, 0.0221, 0.9999], ["Se", 0.6493, 0.021, 0.1316], ["O", 0.3282, 0.5032, 0.5274], ["O", 0.012, 0.7354, 0.6915], ["O", 0.2283, 0.5381, 0.3139], ["Y", 0.253, 0.8552, 0.446], ["O", 0.2456, 0.8435, 0.7619], ["Ta", 0.8359, 0.4061, 0.7857], ["O", 0.5912, 0.3502, 0.8893], ["Ta", 0.0572, 0.0464, 0.293], ["Y", 0.3147, 0.1863, 0.3925], ["O", 0.795, 0.5407, 0.8287], ["O", 0.0252, 0.6657, 0.5843], ["Ta", 0.4102, 0.4356, 0.4767], ["O", 0.6382, 0.4765, 0.3209], ["O", 0.7771, 0.6568, 0.6456], ["O", 0.1282, 0.8534, 0.3789], ["Y", 0.5815, 0.3374, 0.5717], ["Y", 0.4234, 0.4996, 0.7424], ["Ta", 0.6962, 0.759, 0.6399], ["Y", 0.8541, 0.2799, 0.594], ["Ta", 0.4861, 0.0401, 0.6363], ["O", 0.659, 0.1831, 0.6381], ["O", 0.0002, 0.7161, 0.4807], ["Y", 0.227, 0.0927, 0.5468], ["Y", 0.5549, 0.0436, 0.3807], ["O", 0.8628, 0.9806, 0.4433], ["Y", 0.1277, 0.3364, 0.3485], ["O", 0.0378, 0.1903, 0.2702], ["O", 0.3192, 0.337, 0.3302], ["Ta", 0.5988, 0.0525, 0.5065], ["O", 0.667, 0.2315, 0.5323], ["O", 0.32, 0.6819, 0.6018], ["O", 0.7679, 0.0686, 0.5493], ["O", 0.4641, 0.0444, 0.4589], ["O", 0.4747, 0.3491, 0.2448], ["O", 0.4404, 0.3337, 0.7024], ["O", 0.2891, 0.0786, 0.7854], ["O", 0.0973, 0.0966, 0.3652], ["O", 0.3003, 0.7788, 0.2564], ["O", 0.041, 0.4093, 0.4123], ["O", 0.6132, 0.8781, 0.2414], ["Ta", 0.9059, 0.0591, 0.5106], ["O", 0.5262, 0.6603, 0.6754], ["Ta", 0.8877, 0.5513, 0.5142], ["O", 0.5789, 0.889, 0.4704], ["O", 0.0396, 0.2357, 0.5144], ["O", 0.649, 0.7594, 0.5714], ["O", 0.3714, 0.8494, 0.3708], ["Ta", 0.2121, 0.7644, 0.5727], ["O", 0.4156, 0.1332, 0.5953], ["O", 0.8147, 0.9407, 0.6585], ["O", 0.6562, 0.138, 0.2583], ["O", 0.7073, 0.511, 0.5094], ["O", 0.2362, 0.7464, 0.849], ["O", 0.428, 0.0872, 0.7025], ["O", 0.3195, 0.0211, 0.8898], ["Ta", 0.2223, 0.9065, 0.8309], ["Y", 0.6579, 0.7925, 0.408], ["Ta", 0.0013, 0.0714, 0.6808], ["O", 0.4372, 0.3627, 0.8055], ["O", 0.2537, 0.3652, 0.4345], ["O", 0.2629, 0.4761, 0.6797], ["O", 0.3889, 0.6831, 0.7578], ["O", 0.9789, 0.223, 0.6475], ["O", 0.397, 0.3109, 0.5312], ["O", 0.9638, 0.4358, 0.5295], ["O", 0.0928, 0.2202, 0.7304], ["Ta", 0.4516, 0.2261, 0.7539], ["O", 0.1346, 0.0691, 0.64], ["Y", 0.9932, 0.8842, 0.4308], ["Ta", 0.3662, 0.6988, 0.6769], ["O", 0.1946, 0.6563, 0.7012], ["Y", 0.5841, 0.2771, 0.2865], ["O", 0.4576, 0.5895, 0.2475], ["Y", 0.4655, 0.7217, 0.5289], ["Y", 0.1872, 0.9413, 0.6995], ["O", 0.5385, 0.621, 0.4663], ["O", 0.8337, 0.3284, 0.8544], ["Y", 0.888, 0.7122, 0.7665], ["Y", 0.1395, 0.4508, 0.4894], ["O", 0.2713, 0.881, 0.6331], ["Ta", 0.4756, 0.4766, 0.2951], ["O", 0.1606, 0.4638, 0.7747], ["Y", 0.6971, 0.5067, 0.4053], ["O", 0.2506, 0.6962, 0.5035], ["O", 0.6975, 0.2943, 0.3648], ["O", 0.2094, 0.0502, 0.4591], ["O", 0.8054, 0.4971, 0.7186], ["O", 0.4213, 0.1103, 0.3369], ["O", 0.4906, 0.8851, 0.6714], ["Y", 0.255, 0.8997, 0.3111], ["Ta", 0.0795, 0.3729, 0.7048], ["O", 0.6301, 0.2956, 0.779], ["O", 0.5231, 0.6266, 0.3508], ["Ta", 0.6097, 0.4874, 0.8384], ["O", 0.8795, 0.917, 0.2913], ["Y", 0.7872, 0.0485, 0.2848], ["Y", 0.4507, 0.7399, 0.3023], ["O", 0.4904, 0.3607, 0.4281], ["O", 0.8496, 0.462, 0.4419], ["O", 0.8876, 0.2268, 0.3446], ["O", 0.6417, 0.6078, 0.7774], ["O", 0.7997, 0.7224, 0.4055], ["O", 0.4885, 0.9434, 0.5646], ["O", 0.9916, 0.9404, 0.7296], ["O", 0.0415, 0.8407, 0.8294], ["Ta", 0.8469, 0.3061, 0.4035], ["O", 0.7443, 0.1512, 0.4444], ["Ta", 0.2062, 0.6518, 0.781], ["O", 0.2348, 0.9081, 0.5322], ["O", 0.6426, 0.9297, 0.3474], ["O", 0.0089, 0.5791, 0.7843], ["O", 0.992, 0.9737, 0.5379], ["O", 0.5822, 0.5989, 0.8873], ["O", 0.9852, 0.4521, 0.657], ["O", 0.1719, 0.9963, 0.2611], ["O", 0.7972, 0.4588, 0.5958], ["Ta", 0.9073, 0.5688, 0.6559], ["O", 0.904, 0.3176, 0.7466], ["H", 0.1919, 0.5566, 0.2824], ["H", 0.3056, 0.7883, 0.2181], ["H", 0.6214, 0.8138, 0.2192], ["H", 0.6059, 0.073, 0.2305], ["H", 0.586, 0.6809, 0.8757], ["H", 0.8625, 0.2629, 0.8583], ["H", 0.3816, 0.1173, 0.8911], ["H", 0.6624, 0.3294, 0.8953]]}, "structure_after_r2scan": {"lattice_angstrom": [[11.424, 0.0, 0.0], [-5.712, 9.894, 0.0], [0.0, 0.0, 25.064]], "sites_fractional": [["W", 0.0954, 0.6997, 0.0673], ["Se", 0.7641, 0.3691, 0.0017], ["Se", 0.7625, 0.3673, 0.1345], ["W", 0.2629, 0.0348, 0.0673], ["Se", 0.929, 0.7001, 0.0007], ["Se", 0.9307, 0.7021, 0.1344], ["W", 0.0969, 0.2011, 0.0677], ["Se", 0.7632, 0.8671, 0.0007], ["Se", 0.7649, 0.8687, 0.1334], ["W", 0.263, 0.5338, 0.0676], ["Se", 0.9307, 0.2018, 0.0008], ["Se", 0.9292, 0.2004, 0.1342], ["W", 0.43, 0.8674, 0.0665], ["Se", 0.0963, 0.5335, 0.0008], ["Se", 0.0968, 0.5342, 0.1344], ["W", 0.4299, 0.3678, 0.0689], ["Se", 0.0972, 0.0351, 0.0004], ["Se", 0.0967, 0.0348, 0.1342], ["W", 0.5963, 0.7006, 0.0676], ["Se", 0.2641, 0.3675, 0.0013], ["Se", 0.2627, 0.3678, 0.1352], ["W", 0.7633, 0.0349, 0.0669], ["Se", 0.4298, 0.6998, 0.0003], ["Se", 0.429, 0.7013, 0.1335], ["W", 0.5961, 0.2011, 0.0672], ["Se", 0.2615, 0.8666, 0.0007], ["Se", 0.2632, 0.8677, 0.1328], ["W", 0.7631, 0.5351, 0.0683], ["Se", 0.4297, 0.2024, 0.0013], ["Se", 0.4297, 0.1997, 0.1346], ["W", 0.9312, 0.8682, 0.0671], ["Se", 0.5959, 0.5329, 0.0022], ["Se", 0.5966, 0.5356, 0.1352], ["W", 0.9301, 0.3677, 0.0678], ["Se", 0.5967, 0.0351, 0.0001], ["Se", 0.5959, 0.0343, 0.133], ["O", 0.352, 0.5042, 0.5284], ["O", 0.0358, 0.7291, 0.6899], ["O", 0.2134, 0.5435, 0.3122], ["Y", 0.2678, 0.8581, 0.4448], ["O", 0.2644, 0.8363, 0.7611], ["Ta", 0.86, 0.3981, 0.7858], ["O", 0.6132, 0.3502, 0.8879], ["Ta", 0.0213, 0.0122, 0.3033], ["Y", 0.3131, 0.1985, 0.3949], ["O", 0.8177, 0.5328, 0.8272], ["O", 0.0491, 0.6547, 0.5838], ["Ta", 0.4393, 0.4351, 0.4812], ["O", 0.6404, 0.4873, 0.3261], ["O", 0.8005, 0.6442, 0.6411], ["O", 0.1339, 0.866, 0.3816], ["Y", 0.6054, 0.3256, 0.5743], ["Y", 0.4516, 0.4916, 0.7381], ["Ta", 0.7212, 0.7494, 0.6373], ["Y", 0.8784, 0.2722, 0.593], ["Ta", 0.5086, 0.0294, 0.6343], ["O", 0.6806, 0.1769, 0.6351], ["O", 0.0235, 0.7059, 0.4833], ["Y", 0.2499, 0.0941, 0.5477], ["Y", 0.5576, 0.0587, 0.3761], ["O", 0.8912, 0.9885, 0.4438], ["Y", 0.1173, 0.3292, 0.3336], ["O", 0.0046, 0.1435, 0.2665], ["O", 0.322, 0.3564, 0.3311], ["Ta", 0.6203, 0.0473, 0.5027], ["O", 0.6919, 0.2271, 0.5294], ["O", 0.3445, 0.679, 0.5995], ["O", 0.791, 0.0664, 0.5473], ["O", 0.4801, 0.0373, 0.459], ["O", 0.4822, 0.3644, 0.2468], ["O", 0.4685, 0.3246, 0.6997], ["O", 0.3173, 0.0731, 0.7841], ["O", 0.1048, 0.1182, 0.363], ["O", 0.3005, 0.7934, 0.2569], ["O", 0.0497, 0.3747, 0.4105], ["O", 0.6032, 0.8764, 0.2397], ["Ta", 0.9326, 0.058, 0.512], ["O", 0.5501, 0.6511, 0.6721], ["Ta", 0.9089, 0.5387, 0.5151], ["O", 0.6078, 0.8869, 0.4689], ["O", 0.0728, 0.2318, 0.5205], ["O", 0.676, 0.7571, 0.5694], ["O", 0.3722, 0.8599, 0.3681], ["Ta", 0.2352, 0.7596, 0.5694], ["O", 0.4358, 0.1225, 0.5947], ["O", 0.8392, 0.9284, 0.6588], ["O", 0.6228, 0.119, 0.2695], ["O", 0.7295, 0.5019, 0.5101], ["O", 0.2682, 0.7428, 0.847], ["O", 0.4537, 0.0778, 0.7011], ["O", 0.3463, 0.0201, 0.8884], ["Ta", 0.2493, 0.901, 0.8311], ["Y", 0.6858, 0.8045, 0.3997], ["Ta", 0.0247, 0.0628, 0.6812], ["O", 0.466, 0.3595, 0.8024], ["O", 0.2799, 0.3585, 0.4407], ["O", 0.2855, 0.4693, 0.6777], ["O", 0.4129, 0.6736, 0.7556], ["O", 0.9975, 0.2115, 0.6485], ["O", 0.4251, 0.3129, 0.5375], ["O", 0.9856, 0.4234, 0.5267], ["O", 0.12, 0.214, 0.7296], ["Ta", 0.4788, 0.2181, 0.7524], ["O", 0.156, 0.0616, 0.6389], ["Y", 0.0012, 0.8692, 0.4429], ["Ta", 0.3899, 0.6896, 0.674], ["O", 0.2218, 0.6543, 0.6998], ["Y", 0.5887, 0.2921, 0.2888], ["O", 0.4568, 0.5992, 0.2494], ["Y", 0.4928, 0.7217, 0.5263], ["Y", 0.2135, 0.9353, 0.6977], ["O", 0.5649, 0.6172, 0.4646], ["O", 0.8613, 0.3236, 0.8544], ["Y", 0.9199, 0.7063, 0.7675], ["Y", 0.1637, 0.4404, 0.4865], ["O", 0.296, 0.8725, 0.6317], ["Ta", 0.4804, 0.4909, 0.2973], ["O", 0.1826, 0.4571, 0.773], ["Y", 0.7111, 0.5037, 0.4092], ["O", 0.2747, 0.6956, 0.5007], ["O", 0.7032, 0.302, 0.3668], ["O", 0.2248, 0.0542, 0.4609], ["O", 0.8323, 0.489, 0.718], ["O", 0.4162, 0.1249, 0.3365], ["O", 0.5169, 0.8767, 0.6691], ["Y", 0.2544, 0.9136, 0.3113], ["Ta", 0.1019, 0.364, 0.7045], ["O", 0.6565, 0.2828, 0.7774], ["O", 0.5243, 0.6409, 0.3516], ["Ta", 0.634, 0.4878, 0.8368], ["O", 0.8411, 0.9001, 0.3189], ["Y", 0.7715, 0.0424, 0.2821], ["Y", 0.4441, 0.7477, 0.3041], ["O", 0.5061, 0.3503, 0.4313], ["O", 0.8756, 0.462, 0.4399], ["O", 0.8854, 0.2409, 0.3331], ["O", 0.6704, 0.6026, 0.7737], ["O", 0.817, 0.7196, 0.4087], ["O", 0.5122, 0.9384, 0.562], ["O", 0.0215, 0.9353, 0.7302], ["O", 0.0688, 0.8346, 0.8313], ["Ta", 0.8579, 0.3041, 0.4003], ["O", 0.7539, 0.1457, 0.4378], ["Ta", 0.2333, 0.6467, 0.7792], ["O", 0.2523, 0.9056, 0.5322], ["O", 0.6345, 0.9349, 0.3467], ["O", 0.0343, 0.573, 0.784], ["O", 0.0066, 0.9578, 0.5369], ["O", 0.6067, 0.604, 0.8829], ["O", 0.011, 0.4452, 0.6566], ["O", 0.1145, 0.9475, 0.265], ["O", 0.8247, 0.4483, 0.5943], ["Ta", 0.9315, 0.5617, 0.655], ["O", 0.9278, 0.3096, 0.7462], ["H", 0.1788, 0.5798, 0.2858], ["H", 0.2899, 0.7873, 0.2187], ["H", 0.5924, 0.804, 0.2167], ["H", 0.566, 0.0504, 0.2438], ["H", 0.617, 0.6889, 0.8711], ["H", 0.8918, 0.261, 0.8628], ["H", 0.4121, 0.1147, 0.8922], ["H", 0.6837, 0.3283, 0.8941]]}, "definitions": "The barrier for holes is the channel's valence edge less the insulator's, and that for electrons is the insulator's conduction edge less the channel's. By our own rule, the glass's valence edge passes over one filled level for every 20 anions, which in oxides usually puts it 0.2 to 0.7 eV under the highest, and with nitrogen can put it further. Its conduction edge passes over up to as many empty levels that are spread over fewer than ten atoms.", "run_times": ["r²SCAN and HSE06 on the channel in our DFT code, 2 runs (3 to 12 atoms): 24 to 45 s each on 16 vCPUs (AMD EPYC, Intel Xeon).", "melt, quench and vibrations of the glass with PET-MAD, 6 runs (96 atoms): 1,339 to 1,531 s each on 4 vCPUs (AMD EPYC).", "r²SCAN relaxation of the glass in our DFT code, 6 runs (96 atoms): 94 to 526 s each on 16 vCPUs (AMD EPYC, Intel Xeon).", "levels of the glass in our DFT code, once with HSE06 and twice with dielectric-dependent PBE0, 6 runs (96 atoms): 187 to 313 s each on 16 vCPUs (AMD EPYC, Intel Xeon).", "melt and quench of the film with PET-MAD, 16 runs (126 atoms): 1,295 to 3,818 s each on 4 vCPUs (AMD EPYC).", "relaxation of the sheet on the film with PET-MAD and D3, 16 runs (162 atoms): 469 to 949 s each on 4 vCPUs (AMD EPYC).", "r²SCAN+rVV10 relaxation of the stack in our DFT code, 16 runs (162 atoms): 74 to 158 s each on 16 vCPUs (AMD EPYC)."]}